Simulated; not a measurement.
{"formula": "RbMnSbTe3", "space_group": "P2_1/m", "property": "refractive index and optical absorption", "method": {"name": "r²SCAN+rVV10 by independent particles, moved to HSE06's gap, without excitons, local fields, phonons or spin–orbit coupling", "program": "dft", "known_error": "We have no test on magnets, and in our tests on 54 other crystals with direct gaps over 1.2 eV, it missed the refractive index measured below the gap by 3% on average."}, "notes": ["In a magnet one shift for all transitions is crude, and those within an ion's own shell, which colour many such crystals, are missing. If p, d or f levels of Sb and Te form a band edge, spin–orbit coupling mixes them, which can brighten a weak or forbidden transition, though not one that parity forbids, and can shrink the spread between polarisations.", "Spin–orbit coupling, which is left out, narrows the band gap by an estimated 0.12 eV, and may move the onsets by as much.", "The onsets share the error of HSE06's gap. In our tests on eight chalcogenides of divalent manganese, HSE06 missed the measured gap by 0.3 eV on average, and was about 1 eV too narrow in the one oxide.", "The remaining notes are on the crystal's structure and ground state.", "Without a U, the gap in r²SCAN+rVV10 of a compound with moments on an open d shell can be several times too narrow.", "With spin–orbit coupling a gap in r²SCAN+rVV10 is usually too narrow, so it needn't be nearer the real one than the gap without.", "r²SCAN+rVV10 can choose the wrong magnetic order, or give one to a crystal that really has none."], "caution": "Some of these results are doubtful; see the notes after them.", "structure": {"cell": {"a": 9.902, "b": 4.432, "c": 10.419, "beta": 107.74}, "sites": [["Rb", "2e", 0.2007, 0.25, 0.242], ["Mn", "2e", 0.0774, 0.25, 0.6017], ["Sb", "2e", 0.6675, 0.25, 0.126], ["Te", "2e", 0.1181, 0.25, 0.8728], ["Te", "2e", 0.54, 0.25, 0.8395], ["Te", "2e", 0.7954, 0.25, 0.468]], "relaxed_in": "r²SCAN+rVV10", "starting_structure": "a calculated one from the Alexandria database"}, "values": {"refractive_index_at_long_wavelengths": 3.07, "electronic_permittivity": 9.43, "refractive_index_at_589_nm": 4.25, "refractive_index_at_589_nm_by_polarisation": {"at 21° from c": 3.28, "at 38° from a": 4.33, "along b": 4.98}, "birefringence_at_long_wavelengths": 0.512, "birefringence_at_589_nm": 1.699, "abbe_number": null, "onset_of_direct_absorption_at_1_per_μm_eV": 1.88, "onset_above_band_gap_eV": 0.34, "onset_of_direct_absorption_at_10_per_μm_eV": 2.06, "direct_absorption_at_589_nm_per_μm": 12, "efficiency_of_an_ideal_solar_cell_0.5_μm_thick_by_direct_absorption_percent": 20.2}, "ground_state": {"method": "r²SCAN+rVV10", "program": "dft", "energy_above_hull_meV_per_atom": 11, "magnetic_order": "antiferromagnetic"}, "notes_on_the_results": {"notes": ["Every transition is moved up by 0.34 eV, which makes the least direct gap 1.80 eV, as in HSE06. The band gap in HSE06 is 1.53 eV, and without phonons nothing is absorbed between the two.", "The transition across r²SCAN+rVV10's least direct gap is weak: its Kane energy 2|p|²/m is 0.89 eV, as a mean over polarisations. The first transition at that point whose mean Kane energy is 1 eV or more lies 0.14 eV higher.", "Some polarisation reaches 1 per μm at 1.82 eV, and at 2.01 eV all of them do, a spread of 0.20 eV. The first polarisation lies nearly perpendicular to the bc plane and the last along c, 82° apart.", "Up to 9 eV, the mean ε₂, smoothed by 0.1 eV, has peaks of 16 at 3.2 eV and 5.2 at 6.3 eV.", "Light of 589 nm lies above the direct gap, so the index there is the real part of a complex one, which we haven't tested and which can change fast with the wavelength. The mean index rises by 0.0846 from 656 to 486 nm, for an Abbe number of 38.4, which doesn't count, since the crystal absorbs at or near those wavelengths.", "Sunlight (AM1.5G) offers 27.8 mA/cm² above the band gap of 1.53 eV, of which a film 500 nm thick on a mirror, with no reflection at its front, absorbs 17.9 by direct transitions. With only the radiative loss of a perfect absorber with that gap, a film's efficiency would be 20.2%.", "The remaining notes are on the crystal's structure and ground state.", "The ground state's band edges weren't searched for again with spin–orbit coupling, so its gap with that may be too wide."]}, "run_times": {"this_property": ["HSE06 single point with band energies (24 atoms, 15 k-points, bands at 7 k-points, spin-polarised): 44 s on 32 vCPUs (AMD EPYC).", "PBEsol+U single point (24 atoms, 6 k-points, spin-polarised): 12 s on 4 vCPUs (AMD EPYC).", "HSE06 single point (24 atoms, 15 k-points, spin-polarised): 28 s on 32 vCPUs (AMD EPYC).", "r²SCAN+rVV10 single point with independent-particle optics (24 atoms, 56 k-points, 28-point k-mesh for the optics, 341 bands, k·p interpolation between the k-points, spin-polarised): 2.2 min on 16 vCPUs (AMD EPYC).", "r²SCAN+rVV10 single point with independent-particle optics (24 atoms, 56 k-points, 1 k-point for the optics, 61 empty bands, spin-polarised): 1.7 min on 16 vCPUs (AMD EPYC).", "Together these used 1.7 vCPU-hours."]}}